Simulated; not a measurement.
{"formula": "Tl2AlCr2Se6", "space_group": "C2/m", "property": "band gap", "method": {"name": "HSE06, without phonons or spin–orbit coupling", "program": "dft", "known_error": "In our tests HSE06 left no gap in two magnets that are measured to have one of about 1 eV or more."}, "notes": ["The calculation keeps the crystal's symmetry, so it could miss a gap that needs orbitals or charges to order, or atoms to pair.", "The remaining notes are on the crystal's structure and ground state.", "Without a U, r²SCAN can turn an insulating sulfide or selenide with moments into a metal, as r²SCAN did GaV₄S₈ in our tests, though most such metals had no gap in HSE06 either.", "r²SCAN can give a metal moments that are too large, or that the real one lacks, and can choose the wrong order."], "values": {"band_gap_eV": 0.0}, "structure": {"cell": {"a": 6.458, "b": 11.287, "c": 7.717, "beta": 106.57}, "sites": [["Tl", "4g", 0, 0.1645, 0], ["Al", "2c", 0, 0, 0.5], ["Cr", "4h", 0, 0.3296, 0.5], ["Se", "4i", 0.2727, 0, 0.3198], ["Se", "8j", 0.2304, 0.1672, 0.685]], "relaxed_in": "r²SCAN", "starting_structure": "a calculated one from the Alexandria database"}, "ground_state": {"method": "r²SCAN", "program": "dft", "energy_above_hull_meV_per_atom": 44, "band_gap_eV": 0.0, "band_gap_with_spin_orbit_eV": 0.0, "magnetic_order": "ferromagnetic"}, "notes_on_the_results": {"notes": ["Neither spin has a gap at the Fermi level in HSE06.", "The remaining notes are on the crystal's structure and ground state.", "The ground state's Fermi level lies about 0.8 eV below a gap of about 0.3 eV, with 1 hole between them for every 11 atoms."]}, "run_times": {"this_property": ["HSE06 single point with band energies (11 atoms, 80 k-points, bands at 8 k-points, spin-polarised): 2.3 min on 16 vCPUs (Intel Xeon).", "HSE06 single point with band energies (11 atoms, 80 k-points, bands at 8 k-points, spin-polarised): 79 s on 32 vCPUs (Intel Xeon).", "PBEsol+U single point, 6 runs (11 atoms, 12 k-points, spin-polarised): 6 to 15 s each on 4 vCPUs (Intel Xeon), summing to 69 s.", "PBEsol+U search for the lowest filling of the orbitals (11 atoms, 12 k-points, spin-polarised, light settings): 13 s on 4 vCPUs (Intel Xeon).", "Together these used 85 vCPU-minutes."]}}